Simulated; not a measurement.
{"material": "amorphous Sb₃₂S₆₈", "family": "infrared chalcogenide glasses", "design": {"base": "S", "second": "Sb", "second_percent": 32, "third": null, "third_percent": 0, "fourth": null, "fourth_percent": 0}, "nominal_atomic_percent": {"S": 68.0, "Sb": 32.0}, "method": "One cell of this glass. A learned potential (a NEP) made a melt of about 100 atoms at 1400 K. The DFT code then cooled it on r²SCAN+rVV10's own forces, from 1200 to 300 K at 14 K/ps under 0.3 GPa, at Γ, with large-core PAW datasets, a cutoff of 300 eV, a smearing of 0.15 eV, steps of 7 fs and a loose convergence of the electrons. It then relaxed the atoms and the volume at 0 K, with its usual datasets. One cell's values scatter about the glass's. The load was chosen to bring six trial glasses near their measured densities when a learned potential cooled them. So fast a quench leaves more disorder than a real glass has, and the composition may really crystallise or unmix. The DFT code calculated the cells in r²SCAN+rVV10 at Γ, without spin. A cell counts as relaxed if no force is over 0.15 eV/Å. A learned potential proposes how the ions follow a strain or a field, and directions in which it slides are pinned. That can leave one cell's modulus a fifth too high. The moduli are Voigt's averages, an upper bound. Neighbours are counted within 0.4 Å of the sum of their covalent radii but not across four-membered rings, and their means are over the atoms. The mean bond length averages each kind of bond's median. The formation energy is from the elements' crystals, in the same build and at the same cutoff but on their own k-meshes, with no correction. The electrons' responses are plain r²SCAN's. ε∞ and the Born charges are by perturbation theory, on a shifted 2×2×2 mesh. The spectrum is the DFT code's, of independent electrons on a 2×2×2 mesh, with the empty bands raised by HSE06's shift. Tauc's line is fitted where α is 100,000 to 400,000 per cm. The index is at 1550 nm, from that spectrum alone. The index leaves out the defects' absorption, below the Tauc gap or under 0.25 eV in r²SCAN. From that cut up to the foot of the range of Tauc's fit, or to 0.2 eV above the cut if that is higher, ε₂ is capped by a curve of Tauc's form, (1 − cut/E)², which is scaled to meet the spectrum there, so that ε₂ falls to zero with no step. That shape is a choice. The cut, and the share of ε₂ that the cap keeps, are the whole glass's. A nearly gapless cell's index can be a fifth from the others'. In plain r²SCAN this cell's gap is 1.71 eV at Γ, but 1.50 eV on the spectrum's mesh, so a gap at Γ overstates its band gap.", "check_against_measurements": "None of these values has been checked against measurements.", "atoms_in_the_cell": {"S": 68, "Sb": 32}, "density_g_per_cm3": 3.585, "youngs_modulus_gpa": null, "mean_coordination": 2.34, "mean_bond_length_angstrom": 2.419, "formation_energy_ev_per_atom": -0.152, "static_dielectric_constant": 14.377, "refractive_index": 2.578, "tauc_gap_ev": 1.975, "bulk_modulus_gpa": null, "shear_modulus_gpa": null, "electronic_dielectric_constant": 6.902, "hse06_gap_between_levels_at_gamma_ev": 2.17, "failures": [], "structure_relaxed_by_dft": {"cubic_cell_side_angstrom": 14.119, "positions_angstrom": {"S": [[4.16, 8.967, 3.48], [3.514, 12.223, 1.048], [0.9, 11.288, 13.807], [9.961, 7.354, 0.649], [8.701, 9.828, 9.697], [5.869, 13.534, 13.227], [5.816, 7.089, 9.072], [12.815, 3.794, 4.504], [7.229, 1.757, 10.803], [5.752, 10.621, 11.306], [3.79, 1.749, 1.7], [0.296, 12.056, 3.322], [13.967, 5.528, 11.782], [13.685, 9.858, 7.242], [8.497, 12.009, 0.889], [12.886, 2.99, 0.558], [8.412, 0.404, 7.524], [12.826, 5.977, 7.336], [9.741, 5.489, 1.513], [7.02, 5.498, 6.146], [11.582, 11.192, 13.331], [9.562, 1.036, 5.932], [5.863, 8.232, 4.456], [4.889, 12.546, 2.526], [11.566, 7.103, 13.531], [7.084, 1.691, 1.225], [7.474, 5.373, 11.625], [6.775, 7.195, 2.958], [4.675, 8.34, 0.153], [4.311, 3.076, 4.727], [1.051, 1.334, 4.012], [11.865, 3.031, 9.094], [9.35, 4.239, 14.049], [0.578, 1.412, 9.857], [2.526, 0.837, 12.707], [9.4, 6.15, 8.515], [12.873, 12.152, 10.106], [13.382, 8.886, 1.649], [5.658, 10.509, 7.568], [5.398, 5.693, 2.676], [4.509, 13.662, 9.764], [13.075, 1.453, 8.578], [1.537, 3.744, 6.882], [12.532, 2.412, 12.753], [10.023, 10.735, 8.399], [7.21, 12.185, 4.466], [11.756, 9.955, 4.61], [2.946, 0.349, 7.066], [0.809, 3.276, 0.742], [2.185, 11.592, 9.081], [12.524, 0.345, 12.759], [2.933, 7.834, 7.181], [11.857, 8.073, 10.22], [5.334, 2.39, 7.86], [3.373, 5.087, 13.561], [2.635, 11.23, 5.508], [8.323, 7.238, 11.777], [10.234, 6.548, 4.708], [9.055, 12.778, 11.47], [9.964, 0.742, 2.647], [8.266, 3.705, 3.641], [7.37, 4.599, 13.533], [2.16, 8.255, 11.755], [2.884, 5.128, 10.007], [10.324, 2.338, 10.298], [11.863, 12.793, 6.852], [12.808, 12.487, 2.154], [8.408, 11.179, 5.814]], "Sb": [[1.44, 9.092, 5.749], [8.994, 0.398, 0.457], [1.286, 12.673, 6.98], [13.344, 9.455, 13.335], [1.732, 10.585, 1.855], [4.29, 9.082, 8.956], [4.081, 12.51, 11.935], [11.213, 7.74, 7.831], [7.572, 7.511, 7.459], [6.935, 11.654, 9.421], [1.654, 0.859, 0.95], [4.847, 1.939, 10.182], [10.545, 12.131, 4.946], [11.462, 10.343, 2.21], [9.234, 4.512, 5.742], [10.57, 6.254, 11.321], [10.67, 13.05, 9.07], [4.229, 6.979, 12.225], [0.246, 10.21, 9.563], [0.41, 13.638, 11.491], [3.952, 4.28, 6.866], [1.053, 6.798, 10.054], [12.652, 6.2, 4.873], [1.753, 3.966, 11.988], [5.127, 1.675, 13.739], [8.328, 2.604, 8.816], [6.711, 10.903, 2.386], [7.94, 1.317, 3.983], [3.51, 7.082, 1.865], [3.396, 0.752, 4.707], [1.194, 3.753, 4.434], [9.182, 10.772, 12.691]]}}, "notes_on_the_results": {"why_null": "Values of youngs_modulus_gpa, bulk_modulus_gpa and shear_modulus_gpa that aren't known to be sound are left out."}, "run_times": ["melt and quench on a learned NEP in LAMMPS, and an anneal on PET-MAD-S 1.6, of which only 4 hot melts are used here, 6 runs (100 atoms): 1,162 to 1,201 s each on 4 vCPUs (AMD EPYC).", "r²SCAN+rVV10 dynamics in the DFT code, for one of a quench's four stages, 16 runs (100 atoms): 227 to 370 s each on one H100.", "r²SCAN+rVV10 relaxation, 4 runs (100 atoms): 58 to 138 s each on 8 vCPUs (AMD EPYC).", "r²SCAN optical spectrum and HSE06 levels in the DFT code, 4 runs (100 atoms): 75 to 98 s each on 16 vCPUs (AMD EPYC, Intel Xeon).", "r²SCAN+rVV10 elastic constants in the DFT code, with the ions' moves proposed by the learned potential PET-MAD-S 1.6, 4 runs (100 atoms): 171 to 260 s each on 16 vCPUs (AMD EPYC).", "r²SCAN response to a field in the DFT code, 4 runs (100 atoms): 16 to 18 s each on one H100.", "r²SCAN+rVV10 force constants in the DFT code, along moves proposed by the learned potential PET-MAD-S 1.6, 4 runs (100 atoms): 174 to 335 s each on 16 vCPUs (AMD EPYC, Intel Xeon)."]}